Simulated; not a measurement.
{"material": "amorphous SiO₂/largely crystalline HfO₂ with an oxide layer of W, at 3.6×10¹⁴ cations/cm²", "family": "thinner and thicker dipole layers between amorphous silica and largely crystalline hafnia", "design": {"dopant": "W", "codopant": null, "share": 50, "cations": 4}, "added_cations_1e14_per_cm2": {"W": 3.63}, "method": "Learned potentials made this structure. NEP89 quenched the two films, and PET-MAD relaxed them, and then, with every mass set to 25 u, melted the middle of the stack at 5000 K, held it at 3200 K for 4.5 ps, cooled it to 1400 K in 9 ps and then to 100 K, and relaxed it. r²SCAN at 500 eV (PAW, Γ point, dipole correction) then relaxed it for up to 12 steps, towards 0.12 eV/Å. Atoms tagged 0 stayed where the potentials put them, and those tagged 2 moved as one body. The undoped stacks' and crystalline oxides' values were calculated beforehand in the DFT code, with the same PAW files. A threshold shift is the vacuum step of a blank, which is the same stack with a layer of HfO₂, less this stack's. The blank's layer has as many cations as this one. What HSE06 adds to the blank is taken from a blank with eight. No cell was tested for whether bonds still join the silica to the hafnia.", "check_against_measurements": "At this dose the method failed its check. With La, Al and Y, mean shifts from the blank were 0.165 V off, where predicting no shift gives 0.166, though the three came out in the measured order. From the stack with no layer, which wasn't the check's zero, they were 0.05 V off. The measured values were interpolated or scaled from other doses, and the other elements and quantities are unchecked at this one. No measured shift was compared for W.", "limits": "There is no silicon channel, gate metal or fixed charge, and the layer was put at the interface by hand. The potentials have no explicit long-range electrostatics. PET-MAD's energies favour large dipoles more than r²SCAN's do, so it probably exaggerates differences between layers. The slab's free faces can set its gap. The melt's height is fixed by an assumed volume for each oxide, which the added thickness mostly repeats.", "note": "This is one small glass. Its step scatters from glass to glass by 0.6 to 1.2 V, depending on the layer, so only the mean of many is a prediction. A state's shares are as the DFT code divides it among the atoms, and another division would give other shares.", "zero_of_the_shifts": "The blank only adds HfO₂ to HfO₂, which should shift nothing, yet its vacuum step lies 0.21 ± 0.05 V from that of the stack with no layer, for an unknown cause. So the zero of these shifts is unsure by about that much, and those from the blank were mostly more negative than the measured ones. This layer's mean shift is negative from the blank and positive from the stack with no layer, so the calculation doesn't show which way it moves a threshold.", "threshold_shift_of_all_cells_V": {"mean": -0.189, "standard_error": 0.075, "cells": 126, "mean_from_the_stack_with_no_layer": 0.023}, "r2SCAN": {"vacuum_step_hafnia_less_silica_eV": -1.544, "slab_gap_eV": 3.406, "highest_filled_state_shares": {"O": 0.95, "Si": 0.0, "Hf": 0.04, "W": 0.01}, "lowest_empty_state_shares": {"O": 0.39, "Si": 0.01, "Hf": 0.05, "W": 0.55}, "threshold_shift_V": -0.703, "largest_force_left_eV_per_angstrom": 0.119, "dopants": {"W": {"effective_coordination_number": 4.22, "oxygen_bond_angstrom": 1.819, "share_of_its_oxygens_on_Si": 0.22, "share_of_its_oxygens_on_Hf": 0.56}}, "Si_O_Si_bridges": 45, "oxygens_on_one_Si": 6, "O_O_bonds": 0}, "structure_from_the_learned_potentials": {"cell_angstrom": [10.5, 10.5, 29.0], "elements": "O O O O Si Si O Si Si Si Si O O Si O O O O Si O O O Si O O O Si Si O Si Si Si Si O O O O Si O O O Si O Si O O O O Si O O O O O O Si Si O Si O O O O O Si O O O O Si O O Hf O O O O O O O O O O O O O O Hf O Hf O Hf O O Hf O O O O O Hf Hf O Hf O O O O O Hf O Hf Hf Hf O Hf O Hf O Hf O O O O O O Hf Hf Hf O Hf O O O Hf Hf Hf O O O O Hf Hf O W W O O O O O O O O W O W O O O", "tags": "1110011010111111010010010010010001010111011110111000001101001110101001011121111211222112221122121211212122222221122212121212111222121121211211121111111111111111", "positions_angstrom": [[1.623, 3.798, 11.247], [2.641, 5.741, 12.682], [1.142, 6.301, 10.593], [1.158, 9.436, 7.46], [10.282, 9.322, 8.266], [9.109, 4.81, 13.386], [3.543, 0.127, 11.01], [3.871, 9.848, 6.774], [2.616, 2.024, 14.56], [7.702, 5.45, 6.726], [3.287, 0.511, 9.48], [7.611, 8.807, 12.684], [3.721, 7.191, 10.77], [1.634, 4.464, 12.754], [2.99, 9.62, 13.346], [9.937, 1.768, 10.768], [6.388, 6.367, 6.526], [0.395, 9.264, 14.09], [8.786, 3.986, 9.119], [4.925, 8.612, 6.604], [10.245, 4.466, 9.467], [4.45, 1.598, 9.096], [5.206, 7.167, 7.287], [5.491, 10.15, 12.421], [5.641, 7.363, 8.852], [8.546, 9.056, 5.686], [6.995, 7.26, 12.752], [4.771, 2.083, 7.582], [7.656, 3.997, 5.991], [1.183, 4.807, 10.035], [1.164, 9.407, 5.848], [3.706, 4.853, 8.182], [9.131, 0.048, 6.089], [4.748, 5.085, 9.49], [3.899, 6.18, 7.247], [7.974, 3.365, 10.384], [9.299, 10.493, 7.719], [8.579, 2.326, 11.498], [3.372, 2.004, 15.999], [5.906, 7.403, 14.004], [9.624, 7.906, 7.806], [1.448, 9.433, 12.894], [2.069, 3.399, 13.881], [7.032, 10.368, 12.865], [3.821, 1.45, 13.525], [0.422, 7.996, 5.44], [1.738, 1.065, 9.537], [6.218, 6.746, 11.386], [5.116, 6.564, 10.173], [3.931, 3.467, 7.351], [6.352, 2.299, 7.45], [4.395, 0.877, 6.539], [0.125, 0.099, 5.383], [2.744, 9.601, 5.589], [6.939, 0.59, 14.304], [0.506, 0.576, 10.513], [9.46, 7.758, 6.17], [8.152, 6.094, 13.02], [7.792, 2.586, 6.797], [8.871, 6.288, 5.95], [8.715, 3.34, 12.786], [7.758, 0.973, 11.883], [0.144, 5.087, 12.961], [8.246, 1.367, 5.807], [3.978, 0.112, 12.557], [8.867, 2.793, 8.008], [1.497, 8.114, 12.04], [2.251, 5.004, 8.881], [7.91, 5.144, 8.331], [2.327, 6.866, 11.533], [3.472, 9.816, 8.362], [10.446, 9.688, 9.833], [5.535, 1.402, 15.481], [0.498, 9.604, 19.704], [1.564, 9.46, 23.615], [3.32, 7.706, 15.298], [8.669, 8.028, 17.866], [3.191, 5.924, 19.834], [6.0, 4.162, 17.895], [6.807, 5.961, 23.617], [3.321, 9.409, 20.024], [0.843, 3.028, 16.468], [1.879, 7.709, 21.798], [9.622, 9.464, 23.565], [9.618, 5.969, 23.572], [4.938, 9.803, 15.348], [5.922, 0.787, 17.543], [5.659, 0.712, 23.186], [4.409, 4.219, 21.605], [8.251, 5.965, 22.095], [5.865, 9.418, 19.483], [4.751, 7.657, 19.524], [4.409, 0.712, 21.6], [7.135, 4.214, 21.802], [9.778, 4.143, 19.569], [7.134, 0.713, 21.801], [3.455, 7.822, 17.968], [4.365, 5.972, 23.563], [8.924, 5.952, 19.953], [3.269, 2.402, 19.877], [5.663, 4.213, 23.189], [4.681, 0.658, 19.487], [7.133, 7.713, 21.804], [4.638, 4.283, 19.483], [1.882, 0.712, 21.798], [9.661, 0.713, 21.611], [9.621, 2.463, 23.566], [6.808, 9.463, 23.617], [1.88, 4.216, 21.792], [2.997, 9.461, 22.081], [4.366, 9.464, 23.554], [9.894, 0.762, 19.458], [1.997, 9.313, 18.401], [0.416, 0.711, 23.192], [9.66, 4.216, 21.612], [5.659, 7.712, 23.19], [5.968, 8.149, 17.132], [0.417, 4.212, 23.193], [9.352, 4.55, 15.01], [0.414, 7.71, 23.196], [0.775, 0.573, 17.537], [1.563, 5.958, 23.616], [8.473, 9.491, 19.951], [1.564, 2.465, 23.609], [8.443, 0.755, 18.078], [8.519, 2.524, 19.938], [7.209, 2.419, 18.158], [3.0, 5.963, 22.084], [8.249, 9.463, 22.094], [4.366, 2.464, 23.554], [2.226, 2.276, 18.028], [6.808, 2.463, 23.613], [9.191, 10.106, 15.95], [3.237, 0.516, 18.11], [8.251, 2.463, 22.092], [9.745, 7.79, 19.471], [2.998, 2.464, 22.079], [6.932, 2.689, 16.175], [0.585, 2.437, 19.342], [9.662, 7.71, 21.611], [5.724, 5.992, 19.666], [2.379, 6.076, 17.814], [7.36, 9.468, 18.069], [4.408, 7.712, 21.602], [0.393, 10.18, 15.747], [10.377, 4.471, 16.528], [0.629, 4.935, 18.343], [7.092, 5.462, 15.44], [1.296, 1.071, 14.774], [5.794, 2.393, 19.636], [1.238, 8.811, 16.519], [4.575, 5.865, 16.335], [3.195, 4.127, 17.947], [5.115, 3.437, 14.758], [4.985, 8.026, 15.525], [1.062, 7.391, 18.702], [5.794, 4.539, 16.03], [0.994, 0.199, 12.002], [8.915, 3.922, 17.69], [1.08, 5.758, 16.128]]}, "structure_after_r2SCAN": {"cell_angstrom": [10.5, 10.5, 29.0], "elements": "O O O O Si Si O Si Si Si Si O O Si O O O O Si O O O Si O O O Si Si O Si Si Si Si O O O O Si O O O Si O Si O O O O Si O O O O O O Si Si O Si O O O O O Si O O O O Si O O Hf O O O O O O O O O O O O O O Hf O Hf O Hf O O Hf O O O O O Hf Hf O Hf O O O O O Hf O Hf Hf Hf O Hf O Hf O Hf O O O O O O Hf Hf Hf O Hf O O O Hf Hf Hf O O O O Hf Hf O W W O O O O O O O O W O W O O O", "tags": "1110011010111111010010010010010001010111011110111000001101001110101001011121111211222112221122121211212122222221122212121212111222121121211211121111111111111111", "positions_angstrom": [[1.749, 3.728, 11.192], [2.705, 5.686, 12.686], [1.167, 6.234, 10.642], [1.158, 9.436, 7.46], [10.282, 9.322, 8.266], [9.219, 4.686, 13.347], [3.62, 0.079, 10.992], [3.871, 9.848, 6.774], [2.818, 1.94, 14.52], [7.702, 5.45, 6.726], [3.315, 0.498, 9.483], [7.744, 8.697, 12.563], [3.78, 7.122, 10.772], [1.761, 4.362, 12.711], [3.094, 9.568, 13.325], [9.992, 1.754, 10.757], [6.388, 6.367, 6.526], [0.517, 9.194, 14.057], [8.786, 3.986, 9.119], [4.925, 8.612, 6.604], [10.249, 4.436, 9.504], [4.45, 1.598, 9.096], [5.206, 7.167, 7.287], [5.598, 10.007, 12.36], [5.641, 7.363, 8.852], [8.546, 9.056, 5.686], [7.132, 7.153, 12.683], [4.771, 2.083, 7.582], [7.656, 3.997, 5.991], [1.206, 4.758, 10.041], [1.164, 9.407, 5.848], [3.706, 4.853, 8.182], [9.131, 0.048, 6.089], [4.781, 5.051, 9.461], [3.899, 6.18, 7.247], [7.988, 3.335, 10.379], [9.299, 10.493, 7.719], [8.609, 2.268, 11.458], [3.609, 1.948, 15.942], [6.117, 7.309, 13.991], [9.624, 7.906, 7.806], [1.555, 9.402, 12.852], [2.252, 3.297, 13.818], [7.148, 10.244, 12.756], [4.02, 1.358, 13.492], [0.422, 7.996, 5.44], [1.776, 1.051, 9.55], [6.295, 6.65, 11.351], [5.166, 6.513, 10.157], [3.931, 3.467, 7.351], [6.352, 2.299, 7.45], [4.395, 0.877, 6.539], [0.125, 0.099, 5.383], [2.744, 9.601, 5.589], [7.108, 0.451, 14.206], [0.549, 0.554, 10.515], [9.46, 7.758, 6.17], [8.287, 5.982, 12.946], [7.792, 2.586, 6.797], [8.871, 6.288, 5.95], [8.744, 3.228, 12.784], [7.808, 0.884, 11.772], [0.243, 4.915, 12.88], [8.246, 1.367, 5.807], [4.104, 0.021, 12.518], [8.867, 2.793, 8.008], [1.609, 8.113, 11.96], [2.251, 5.004, 8.881], [7.91, 5.144, 8.331], [2.386, 6.805, 11.53], [3.472, 9.816, 8.362], [10.464, 9.682, 9.833], [5.767, 1.282, 15.411], [0.789, 9.491, 19.641], [1.893, 9.339, 23.546], [3.54, 7.57, 15.194], [8.956, 7.896, 17.798], [3.489, 5.825, 19.762], [6.224, 4.008, 17.805], [7.136, 5.841, 23.549], [3.617, 9.28, 19.94], [1.062, 2.918, 16.401], [2.208, 7.588, 21.729], [9.951, 9.344, 23.496], [9.947, 5.848, 23.504], [5.146, 9.679, 15.344], [6.178, 0.672, 17.485], [5.988, 0.591, 23.118], [4.738, 4.098, 21.536], [8.58, 5.844, 22.027], [6.161, 9.309, 19.433], [5.044, 7.548, 19.424], [4.738, 0.591, 21.531], [7.464, 4.093, 21.733], [10.043, 4.028, 19.505], [7.462, 0.592, 21.733], [3.72, 7.71, 17.865], [4.694, 5.851, 23.494], [9.208, 5.839, 19.899], [3.562, 2.282, 19.803], [5.992, 4.093, 23.121], [4.968, 0.542, 19.404], [7.462, 7.593, 21.736], [4.917, 4.174, 19.41], [2.211, 0.591, 21.729], [9.99, 0.592, 21.543], [9.95, 2.342, 23.498], [7.137, 9.343, 23.549], [2.208, 4.095, 21.724], [3.326, 9.34, 22.013], [4.695, 9.344, 23.486], [10.178, 0.651, 19.388], [2.272, 9.204, 18.333], [0.745, 0.59, 23.124], [9.989, 4.095, 21.544], [5.988, 7.592, 23.122], [6.216, 8.018, 17.12], [0.746, 4.091, 23.125], [9.573, 4.414, 14.955], [0.743, 7.59, 23.127], [1.011, 0.481, 17.49], [1.892, 5.837, 23.547], [8.772, 9.366, 19.882], [1.893, 2.344, 23.54], [8.7, 0.642, 18.042], [8.802, 2.406, 19.875], [7.478, 2.298, 18.082], [3.328, 5.842, 22.016], [8.578, 9.343, 22.025], [4.695, 2.343, 23.485], [2.485, 2.174, 17.966], [7.136, 2.342, 23.545], [9.38, 10.007, 15.955], [3.492, 0.411, 18.042], [8.58, 2.342, 22.024], [10.029, 7.672, 19.408], [3.327, 2.344, 22.011], [7.174, 2.56, 16.093], [0.858, 2.336, 19.284], [9.99, 7.589, 21.543], [6.008, 5.874, 19.577], [2.628, 5.961, 17.75], [7.653, 9.338, 18.0], [4.737, 7.591, 21.533], [0.583, 10.08, 15.719], [10.614, 4.376, 16.462], [0.882, 4.821, 18.276], [7.362, 5.337, 15.37], [1.526, 0.961, 14.761], [6.084, 2.274, 19.578], [1.442, 8.712, 16.468], [4.853, 5.758, 16.269], [3.437, 4.023, 17.894], [5.387, 3.335, 14.656], [5.184, 7.897, 15.517], [1.346, 7.277, 18.652], [6.055, 4.416, 15.945], [1.061, 0.179, 11.998], [9.162, 3.816, 17.634], [1.328, 5.655, 16.064]]}, "run_times": ["melt and quench of 2 cells with the learned potential PET-MAD, 64 runs (160 atoms): 2,167 to 4,503 s each on 4 vCPUs (AMD EPYC, Intel Xeon).", "r²SCAN relaxation, 128 runs (160 atoms): 120 to 863 s each on 16 vCPUs (AMD EPYC, Intel Xeon).", "HSE06 single point, 4 runs (160 atoms): 440 to 1,287 s each on 16 vCPUs (AMD EPYC, Intel Xeon)."]}